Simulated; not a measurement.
{"material": "amorphous Si₀.₈Ti₀.₂O₁.₂₂N₀.₅₂ on 4H-SiC", "family": "amorphous insulators on GaN and silicon carbide", "design": {"channel": "4H-SiC", "host": "Si", "guest": "Ti", "share": 0.2, "nitrogen": 0.3}, "what": "one periodic stack of amorphous Si₀.₈Ti₀.₂O₁.₂₂N₀.₅₂ and 4H-SiC(0001), with two interfaces", "formula": "Ti8C120H24N24O56Si152", "method": "Quenched from the melt with the learned potential PET-MAD, and partly relaxed in r²SCAN with the channel's inner planes held. The barriers use this stack's line-up, HSE06 edges for the channel, and dielectric-dependent PBE0 edges for the vibrating glass. The channel is two mirrored halves, whose backs are capped with hydrogen and face each other across a gap.", "check_against_measurements": {"summary": "Barriers for holes were compared with 18 photoemission values from three groups, mostly of simple oxides on GaN. A change of insulator within one group's values was 0.63 eV off, against 1.03 eV for predicting no change, but among the metal oxides alone it was hardly better than predicting no change. Barriers for electrons failed the same check (1.6 eV off, no better than no change), and oxynitrides, the interface's own dipole and the other properties are unchecked.", "properties": {"barrier for holes": {"bar": "missed, with an error in a change of 0.63 eV, where 0.5 was allowed and predicting no change gives 1.03", "least_change_taken_as_resolved": "0.65 eV"}}, "failed": {"barrier for electrons": "an error in a change of 1.63 eV, against a bar of 0.50 and 1.60 for predicting no change"}}, "known_limit": "Against 12 measured cases on GaN and SiC, ten of this method's conduction edges were within about 0.8 eV, as often high as low. MgO's was about 3 eV too low, and that of an oxide of Al and Ti 1.5 eV too high. So a change in the barrier for electrons between insulators was no better than predicting none.", "caveats": ["By our own rule, a cell is partly crystallised if its cations' strongest Bragg peak is over half a perfect crystal's. Glassy ones have 0.15 to 0.4 of it, and some lie between.", "The hybrid's gaps of these glasses can miss those of real films by about 2 eV either way. Silica's is 9.9 eV against a measured 8.9 (Afanas'ev and Stesmans, 2000), and MgO's barriers on GaN are 2.3 eV for holes and 0.1 for electrons, against a measured 1.2 and 2.8 (Supardan and colleagues, 2019)."], "against_photoemission": "This very pair wasn't compared. In the check's SiO₂ on 4H-SiC, the insulator's conduction edge over the channel's valence edge is 0.13 eV above one group's measured value, and the barrier for holes is 0.88 eV above one group's measured value. Nitrogen moves the valence edge, and this design may miss by another amount.", "quench_ps": 13.8, "partly_crystallised": false, "strongest_bragg_peak_of_the_cations": 0.184, "barriers_ev": {"electrons": 1.441, "holes": 0.863}, "r2scan_gap_at_one_k_point_ev": 1.059, "largest_force_left_ev_angstrom": 0.053, "structure_from_learned_potential": {"lattice_angstrom": [[9.228, 5.328, 0.0], [-9.228, 5.328, 0.0], [0.0, 0.0, 44.65]], "sites_fractional": [["Si", 0.9983, 0.4987, 0.6141], ["Si", 0.1632, 0.8389, 0.6158], ["Si", 0.9945, 0.9945, 0.6139], ["Si", 0.1669, 0.3309, 0.6121], ["Si", 0.3293, 0.6704, 0.6143], ["Si", 0.337, 0.1625, 0.6147], ["Si", 0.4969, 0.5034, 0.6138], ["Si", 0.6668, 0.8314, 0.6121], ["Si", 0.5031, 0.9995, 0.6125], ["Si", 0.6653, 0.3443, 0.6151], ["Si", 0.8358, 0.669, 0.6119], ["Si", 0.8304, 0.165, 0.6105], ["C", 0.1622, 0.669, 0.6013], ["C", 0.3342, 0.9968, 0.6002], ["C", 0.167, 0.1623, 0.6011], ["C", 0.3305, 0.5026, 0.6002], ["C", 0.4991, 0.8317, 0.599], ["C", 0.4965, 0.3349, 0.6005], ["C", 0.6662, 0.6655, 0.5991], ["C", 0.832, 0.9997, 0.5987], ["C", 0.6659, 0.1731, 0.6003], ["C", 0.8339, 0.5006, 0.5998], ["C", 0.0001, 0.8348, 0.5984], ["C", 0.999, 0.3321, 0.5994], ["Si", 0.1656, 0.6676, 0.558], ["Si", 0.3329, 0.9988, 0.5575], ["Si", 0.1669, 0.1654, 0.5578], ["Si", 0.3331, 0.5008, 0.5574], ["Si", 0.4992, 0.8325, 0.557], ["Si", 0.4993, 0.3335, 0.5577], ["Si", 0.6665, 0.6665, 0.557], ["Si", 0.8333, 0.9996, 0.5566], ["Si", 0.6662, 0.1684, 0.5573], ["Si", 0.8335, 0.4999, 0.5573], ["Si", 0.0005, 0.8337, 0.5569], ["Si", 0.9998, 0.3333, 0.5569], ["C", 0.1667, 0.5, 0.5434], ["C", 0.3333, 0.8333, 0.5434], ["C", 0.1667, 1.0, 0.5434], ["C", 0.3333, 0.3333, 0.5434], ["C", 0.5, 0.6667, 0.5434], ["C", 0.5, 0.1667, 0.5434], ["C", 0.6667, 0.5, 0.5434], ["C", 0.8333, 0.8333, 0.5434], ["C", 0.6667, 1.0, 0.5434], ["C", 0.8333, 0.3333, 0.5434], ["C", 0.0, 0.6667, 0.5434], ["C", 0.0, 0.1667, 0.5434], ["Si", 0.1667, 0.5, 0.501], ["Si", 0.3333, 0.8333, 0.501], ["Si", 0.1667, 1.0, 0.501], ["Si", 0.3333, 0.3333, 0.501], ["Si", 0.5, 0.6667, 0.501], ["Si", 0.5, 0.1667, 0.501], ["Si", 0.6667, 0.5, 0.501], ["Si", 0.8333, 0.8333, 0.501], ["Si", 0.6667, 1.0, 0.501], ["Si", 0.8333, 0.3333, 0.501], ["Si", 0.0, 0.6667, 0.501], ["Si", 0.0, 0.1667, 0.501], ["C", 0.1667, 0.6667, 0.4869], ["C", 0.3333, 0.0, 0.4869], ["C", 0.1667, 0.1667, 0.4869], ["C", 0.3333, 0.5, 0.4869], ["C", 0.5, 0.8333, 0.4869], ["C", 0.5, 0.3333, 0.4869], ["C", 0.6667, 0.6667, 0.4869], ["C", 0.8333, 0.0, 0.4869], ["C", 0.6667, 0.1667, 0.4869], ["C", 0.8333, 0.5, 0.4869], ["C", 0.0, 0.8333, 0.4869], ["C", 0.0, 0.3333, 0.4869], ["Si", 0.1667, 0.6667, 0.4446], ["Si", 0.3333, 0.0, 0.4446], ["Si", 0.1667, 0.1667, 0.4446], ["Si", 0.3333, 0.5, 0.4446], ["Si", 0.5, 0.8333, 0.4446], ["Si", 0.5, 0.3333, 0.4446], ["Si", 0.6667, 0.6667, 0.4446], ["Si", 0.8333, 0.0, 0.4446], ["Si", 0.6667, 0.1667, 0.4446], ["Si", 0.8333, 0.5, 0.4446], ["Si", 0.0, 0.8333, 0.4446], ["Si", 0.0, 0.3333, 0.4446], ["C", 1.0, 0.5, 0.4306], ["C", 0.1667, 0.8333, 0.4306], ["C", 0.0, 0.0, 0.4306], ["C", 0.1667, 0.3333, 0.4306], ["C", 0.3333, 0.6667, 0.4306], ["C", 0.3333, 0.1667, 0.4306], ["C", 0.5, 0.5, 0.4306], ["C", 0.6667, 0.8333, 0.4306], ["C", 0.5, 1.0, 0.4306], ["C", 0.6667, 0.3333, 0.4306], ["C", 0.8333, 0.6667, 0.4306], ["C", 0.8333, 0.1667, 0.4306], ["Si", 1.0, 0.5, 0.3882], ["Si", 0.1667, 0.8333, 0.3882], ["Si", 0.0, 0.0, 0.3882], ["Si", 0.1667, 0.3333, 0.3882], ["Si", 0.3333, 0.6667, 0.3882], ["Si", 0.3333, 0.1667, 0.3882], ["Si", 0.5, 0.5, 0.3882], ["Si", 0.6667, 0.8333, 0.3882], ["Si", 0.5, 1.0, 0.3882], ["Si", 0.6667, 0.3333, 0.3882], ["Si", 0.8333, 0.6667, 0.3882], ["Si", 0.8333, 0.1667, 0.3882], ["C", 0.1667, 0.6667, 0.3741], ["C", 0.3333, 0.0, 0.3741], ["C", 0.1667, 0.1667, 0.3741], ["C", 0.3333, 0.5, 0.3741], ["C", 0.5, 0.8333, 0.3741], ["C", 0.5, 0.3333, 0.3741], ["C", 0.6667, 0.6667, 0.3741], ["C", 0.8333, 0.0, 0.3741], ["C", 0.6667, 0.1667, 0.3741], ["C", 0.8333, 0.5, 0.3741], ["C", 0.0, 0.8333, 0.3741], ["C", 0.0, 0.3333, 0.3741], ["H", 0.1667, 0.6667, 0.3501], ["H", 0.3333, 0.0, 0.3501], ["H", 0.1667, 0.1667, 0.3501], ["H", 0.3333, 0.5, 0.3501], ["H", 0.5, 0.8333, 0.3501], ["H", 0.5, 0.3333, 0.3501], ["H", 0.6667, 0.6667, 0.3501], ["H", 0.8333, 0.0, 0.3501], ["H", 0.6667, 0.1667, 0.3501], ["H", 0.8333, 0.5, 0.3501], ["H", 0.0, 0.8333, 0.3501], ["H", 0.0, 0.3333, 0.3501], ["Si", 0.0023, 0.5044, 0.9999], ["Si", 0.1672, 0.8354, 0.9988], ["Si", 0.0066, 0.0101, 0.9975], ["Si", 0.1674, 0.3347, 0.0021], ["Si", 0.3323, 0.6651, 0.0013], ["Si", 0.333, 0.1708, 0.9996], ["Si", 0.5045, 0.5019, 0.0001], ["Si", 0.6655, 0.8332, 0.001], ["Si", 0.5011, 0.9977, 0.9981], ["Si", 0.6645, 0.3288, 0.0013], ["Si", 0.832, 0.6694, 0.9989], ["Si", 0.8327, 0.1707, 0.9995], ["C", 0.1683, 0.6697, 0.0147], ["C", 0.3357, 0.0029, 0.0121], ["C", 0.1676, 0.1685, 0.0151], ["C", 0.337, 0.5013, 0.0146], ["C", 0.4981, 0.8327, 0.014], ["C", 0.5005, 0.3345, 0.0141], ["C", 0.6685, 0.6681, 0.0144], ["C", 0.8357, 0.0031, 0.0121], ["C", 0.665, 0.1635, 0.0149], ["C", 0.8329, 0.5023, 0.0128], ["C", 0.9988, 0.8373, 0.0121], ["C", 0.9995, 0.3358, 0.0143], ["Si", 0.167, 0.6674, 0.0566], ["Si", 0.3341, 0.0006, 0.0555], ["Si", 0.1665, 0.1664, 0.0568], ["Si", 0.3343, 0.5003, 0.0568], ["Si", 0.4993, 0.8336, 0.0565], ["Si", 0.4997, 0.3333, 0.0565], ["Si", 0.6673, 0.6668, 0.0566], ["Si", 0.8344, 0.0009, 0.0557], ["Si", 0.666, 0.1655, 0.0566], ["Si", 0.8336, 0.5008, 0.056], ["Si", 0.9995, 0.8343, 0.0555], ["Si", 0.9994, 0.3336, 0.0565], ["C", 0.1667, 0.5, 0.0704], ["C", 0.3333, 0.8333, 0.0704], ["C", 0.1667, 1.0, 0.0704], ["C", 0.3333, 0.3333, 0.0704], ["C", 0.5, 0.6667, 0.0704], ["C", 0.5, 0.1667, 0.0704], ["C", 0.6667, 0.5, 0.0704], ["C", 0.8333, 0.8333, 0.0704], ["C", 0.6667, 1.0, 0.0704], ["C", 0.8333, 0.3333, 0.0704], ["C", 0.0, 0.6667, 0.0704], ["C", 0.0, 0.1667, 0.0704], ["Si", 0.1667, 0.5, 0.1128], ["Si", 0.3333, 0.8333, 0.1128], ["Si", 0.1667, 1.0, 0.1128], ["Si", 0.3333, 0.3333, 0.1128], ["Si", 0.5, 0.6667, 0.1128], ["Si", 0.5, 0.1667, 0.1128], ["Si", 0.6667, 0.5, 0.1128], ["Si", 0.8333, 0.8333, 0.1128], ["Si", 0.6667, 1.0, 0.1128], ["Si", 0.8333, 0.3333, 0.1128], ["Si", 0.0, 0.6667, 0.1128], ["Si", 0.0, 0.1667, 0.1128], ["C", 0.1667, 0.6667, 0.1269], ["C", 0.3333, 0.0, 0.1269], ["C", 0.1667, 0.1667, 0.1269], ["C", 0.3333, 0.5, 0.1269], ["C", 0.5, 0.8333, 0.1269], ["C", 0.5, 0.3333, 0.1269], ["C", 0.6667, 0.6667, 0.1269], ["C", 0.8333, 0.0, 0.1269], ["C", 0.6667, 0.1667, 0.1269], ["C", 0.8333, 0.5, 0.1269], ["C", 0.0, 0.8333, 0.1269], ["C", 0.0, 0.3333, 0.1269], ["Si", 0.1667, 0.6667, 0.1692], ["Si", 0.3333, 0.0, 0.1692], ["Si", 0.1667, 0.1667, 0.1692], ["Si", 0.3333, 0.5, 0.1692], ["Si", 0.5, 0.8333, 0.1692], ["Si", 0.5, 0.3333, 0.1692], ["Si", 0.6667, 0.6667, 0.1692], ["Si", 0.8333, 0.0, 0.1692], ["Si", 0.6667, 0.1667, 0.1692], ["Si", 0.8333, 0.5, 0.1692], ["Si", 0.0, 0.8333, 0.1692], ["Si", 0.0, 0.3333, 0.1692], ["C", 1.0, 0.5, 0.1832], ["C", 0.1667, 0.8333, 0.1832], ["C", 0.0, 0.0, 0.1832], ["C", 0.1667, 0.3333, 0.1832], ["C", 0.3333, 0.6667, 0.1832], ["C", 0.3333, 0.1667, 0.1832], ["C", 0.5, 0.5, 0.1832], ["C", 0.6667, 0.8333, 0.1832], ["C", 0.5, 1.0, 0.1832], ["C", 0.6667, 0.3333, 0.1832], ["C", 0.8333, 0.6667, 0.1832], ["C", 0.8333, 0.1667, 0.1832], ["Si", 1.0, 0.5, 0.2256], ["Si", 0.1667, 0.8333, 0.2256], ["Si", 0.0, 0.0, 0.2256], ["Si", 0.1667, 0.3333, 0.2256], ["Si", 0.3333, 0.6667, 0.2256], ["Si", 0.3333, 0.1667, 0.2256], ["Si", 0.5, 0.5, 0.2256], ["Si", 0.6667, 0.8333, 0.2256], ["Si", 0.5, 1.0, 0.2256], ["Si", 0.6667, 0.3333, 0.2256], ["Si", 0.8333, 0.6667, 0.2256], ["Si", 0.8333, 0.1667, 0.2256], ["C", 0.1667, 0.6667, 0.2397], ["C", 0.3333, 0.0, 0.2397], ["C", 0.1667, 0.1667, 0.2397], ["C", 0.3333, 0.5, 0.2397], ["C", 0.5, 0.8333, 0.2397], ["C", 0.5, 0.3333, 0.2397], ["C", 0.6667, 0.6667, 0.2397], ["C", 0.8333, 0.0, 0.2397], ["C", 0.6667, 0.1667, 0.2397], ["C", 0.8333, 0.5, 0.2397], ["C", 0.0, 0.8333, 0.2397], ["C", 0.0, 0.3333, 0.2397], ["H", 0.1667, 0.6667, 0.2637], ["H", 0.3333, 0.0, 0.2637], ["H", 0.1667, 0.1667, 0.2637], ["H", 0.3333, 0.5, 0.2637], ["H", 0.5, 0.8333, 0.2637], ["H", 0.5, 0.3333, 0.2637], ["H", 0.6667, 0.6667, 0.2637], ["H", 0.8333, 0.0, 0.2637], ["H", 0.6667, 0.1667, 0.2637], ["H", 0.8333, 0.5, 0.2637], ["H", 0.0, 0.8333, 0.2637], ["H", 0.0, 0.3333, 0.2637], ["O", 0.8856, 0.4555, 0.8917], ["Si", 0.5863, 0.4429, 0.6742], ["N", 0.6432, 0.672, 0.7823], ["Si", 0.2114, 0.1015, 0.8324], ["N", 0.3843, 0.6873, 0.8041], ["O", 0.8573, 0.1285, 0.7671], ["O", 0.269, 0.8172, 0.8456], ["N", 0.5008, 0.8965, 0.7473], ["O", 0.9945, 0.4743, 0.6512], ["O", 0.3822, 0.7379, 0.9029], ["N", 0.3363, 0.9447, 0.7012], ["N", 0.1209, 0.9507, 0.8569], ["O", 0.0586, 0.1134, 0.739], ["O", 0.3913, 0.3467, 0.7677], ["Si", 0.0159, 0.5946, 0.8752], ["O", 0.8435, 0.0644, 0.8511], ["O", 0.8533, 0.8054, 0.826], ["Si", 0.4616, 0.3352, 0.7347], ["N", 0.668, 0.839, 0.651], ["Si", 0.4965, 0.8543, 0.7847], ["O", 0.6206, 0.6789, 0.9161], ["O", 0.0016, 0.5467, 0.7386], ["O", 0.5533, 0.5323, 0.84], ["O", 0.8502, 0.8201, 0.884], ["O", 0.1435, 0.5603, 0.8642], ["Si", 0.8191, 0.7525, 0.7915], ["Si", 0.7104, 0.3712, 0.896], ["O", 0.4363, 0.1662, 0.7494], ["N", 0.3395, 0.2563, 0.8529], ["Ti", 0.7918, 0.7134, 0.7299], ["O", 0.8214, 0.1466, 0.6493], ["O", 0.816, 0.1802, 0.9628], ["Si", 0.5765, 0.6826, 0.673], ["O", 0.5273, 0.509, 0.9632], ["O", 0.078, 0.3887, 0.7633], ["N", 0.5052, 0.5201, 0.6524], ["Ti", 0.5221, 0.8255, 0.9381], ["O", 0.6782, 0.4746, 0.9176], ["N", 0.2935, 0.0863, 0.803], ["Si", 0.7193, 0.4384, 0.778], ["O", 0.6241, 0.8051, 0.8576], ["O", 0.2269, 0.5989, 0.7137], ["O", 0.1534, 0.8241, 0.7515], ["O", 0.2208, 0.2284, 0.9122], ["O", 0.6279, 0.3499, 0.8648], ["O", 0.3209, 0.3464, 0.718], ["Ti", 0.5545, 0.6788, 0.8163], ["Si", 0.6148, 0.8923, 0.7216], ["Si", 0.9437, 0.8109, 0.8554], ["O", 0.3639, 0.0006, 0.8914], ["N", 0.1478, 0.8644, 0.6547], ["Si", 0.2549, 0.3094, 0.8791], ["O", 0.8107, 0.3503, 0.7771], ["O", 0.5189, 0.3232, 0.6997], ["O", 0.9271, 0.8995, 0.7728], ["O", 0.1525, 0.3198, 0.6489], ["O", 0.3219, 0.6431, 0.9636], ["O", 0.3438, 0.4867, 0.8812], ["Si", 0.5246, 0.3694, 0.8404], ["O", 0.1797, 0.0977, 0.6922], ["Si", 0.0384, 0.667, 0.7656], ["N", 0.1486, 0.8261, 0.9613], ["Si", 0.996, 0.1932, 0.8387], ["Si", 0.8995, 0.0129, 0.7532], ["N", 0.1712, 0.3419, 0.9635], ["Ti", 0.5472, 0.0268, 0.8923], ["O", 0.3183, 0.1881, 0.9633], ["N", 0.8641, 0.6296, 0.7754], ["N", 0.1021, 0.7422, 0.8984], ["O", 0.683, 0.0361, 0.6985], ["O", 0.6535, 0.302, 0.9651], ["N", 0.5792, 0.3397, 0.8044], ["Si", 0.2661, 0.5801, 0.8896], ["Si", 0.2708, 0.7545, 0.8127], ["N", 0.0247, 0.5164, 0.9618], ["Si", 0.1643, 0.491, 0.9513], ["Si", 0.1844, 0.1999, 0.9476], ["Si", 0.6792, 0.9662, 0.8396], ["O", 0.851, 0.6807, 0.6484], ["N", 0.5042, 0.7529, 0.6973], ["Si", 0.6685, 0.1716, 0.9487], ["O", 0.5324, 0.9997, 0.6491], ["N", 0.0594, 0.3187, 0.7054], ["Si", 0.0931, 0.4633, 0.7309], ["O", 0.8179, 0.6608, 0.9597], ["O", 0.0784, 0.1268, 0.8204], ["Ti", 0.3473, 0.9551, 0.7448], ["N", 0.9326, 0.7842, 0.7037], ["O", 0.3589, 0.147, 0.6507], ["N", 0.7623, 0.8844, 0.7314], ["N", 0.6562, 0.9333, 0.9085], ["Si", 0.9734, 0.8238, 0.6672], ["O", 0.9409, 0.6544, 0.8513], ["O", 0.3214, 0.6835, 0.6508], ["Si", 0.6957, 0.8117, 0.8912], ["Si", 0.1594, 0.2169, 0.7129], ["Ti", 0.027, 0.6854, 0.9395], ["Si", 0.2198, 0.8825, 0.8744], ["Si", 0.415, 0.227, 0.7857], ["O", 0.6643, 0.3803, 0.6513], ["Si", 0.2659, 0.0209, 0.6766], ["O", 0.6534, 0.606, 0.6948], ["O", 0.1563, 0.4853, 0.9161], ["O", 0.5906, 0.0403, 0.8535], ["Ti", 0.0026, 0.3193, 0.6671], ["O", 0.9603, 0.2925, 0.8166], ["O", 0.6424, 0.4432, 0.7458], ["Si", 0.9241, 0.2906, 0.7814], ["O", 0.6474, 0.8122, 0.965], ["O", 0.0941, 0.2714, 0.8675], ["N", 0.6625, 0.207, 0.9116], ["O", 0.1132, 0.6557, 0.7967], ["Si", 0.6594, 0.5828, 0.9394], ["N", 0.5274, 0.997, 0.9585], ["O", 0.9697, 0.9644, 0.6503], ["N", 0.6493, 0.9185, 0.8043], ["Si", 0.6716, 0.9969, 0.6638], ["O", 0.0374, 0.051, 0.9609], ["O", 0.3705, 0.9016, 0.7911], ["Ti", 0.3288, 0.752, 0.6895]]}, "structure_after_r2scan": {"lattice_angstrom": [[9.228, 5.328, 0.0], [-9.228, 5.328, 0.0], [0.0, 0.0, 44.65]], "sites_fractional": [["Si", 0.9986, 0.4977, 0.6146], ["Si", 0.1635, 0.8384, 0.6158], ["Si", 0.9949, 0.9944, 0.6141], ["Si", 0.1673, 0.33, 0.6125], ["Si", 0.3293, 0.67, 0.6149], ["Si", 0.3375, 0.1614, 0.6153], ["Si", 0.4975, 0.5028, 0.6143], ["Si", 0.6669, 0.8309, 0.6125], ["Si", 0.5036, 0.9993, 0.6127], ["Si", 0.6658, 0.3438, 0.6153], ["Si", 0.8365, 0.6687, 0.6122], ["Si", 0.8306, 0.1642, 0.611], ["C", 0.1625, 0.6682, 0.6013], ["C", 0.3349, 0.9967, 0.6002], ["C", 0.1678, 0.162, 0.6012], ["C", 0.3309, 0.5022, 0.6005], ["C", 0.4992, 0.8313, 0.5991], ["C", 0.4966, 0.334, 0.6007], ["C", 0.6667, 0.6652, 0.5993], ["C", 0.8322, 0.9995, 0.5988], ["C", 0.6667, 0.1731, 0.6004], ["C", 0.8345, 0.5003, 0.5999], ["C", 0.0002, 0.8344, 0.5984], ["C", 0.9994, 0.3313, 0.5995], ["Si", 0.1656, 0.6674, 0.5582], ["Si", 0.3331, 0.9986, 0.5577], ["Si", 0.1671, 0.1652, 0.558], ["Si", 0.3332, 0.5008, 0.5577], ["Si", 0.4992, 0.8323, 0.5572], ["Si", 0.4992, 0.3333, 0.5579], ["Si", 0.6666, 0.6664, 0.5572], ["Si", 0.8333, 0.9995, 0.5568], ["Si", 0.6664, 0.1686, 0.5575], ["Si", 0.8337, 0.4999, 0.5575], ["Si", 0.0005, 0.8336, 0.557], ["Si", 0.9997, 0.3331, 0.5571], ["C", 0.1667, 0.5, 0.5434], ["C", 0.3333, 0.8333, 0.5434], ["C", 0.1667, 1.0, 0.5434], ["C", 0.3333, 0.3333, 0.5434], ["C", 0.5, 0.6667, 0.5434], ["C", 0.5, 0.1667, 0.5434], ["C", 0.6667, 0.5, 0.5434], ["C", 0.8333, 0.8333, 0.5434], ["C", 0.6667, 1.0, 0.5434], ["C", 0.8333, 0.3333, 0.5434], ["C", 0.0, 0.6667, 0.5434], ["C", 0.0, 0.1667, 0.5434], ["Si", 0.1667, 0.5, 0.501], ["Si", 0.3333, 0.8333, 0.501], ["Si", 0.1667, 1.0, 0.501], ["Si", 0.3333, 0.3333, 0.501], ["Si", 0.5, 0.6667, 0.501], ["Si", 0.5, 0.1667, 0.501], ["Si", 0.6667, 0.5, 0.501], ["Si", 0.8333, 0.8333, 0.501], ["Si", 0.6667, 1.0, 0.501], ["Si", 0.8333, 0.3333, 0.501], ["Si", 0.0, 0.6667, 0.501], ["Si", 0.0, 0.1667, 0.501], ["C", 0.1667, 0.6667, 0.4869], ["C", 0.3333, 0.0, 0.4869], ["C", 0.1667, 0.1667, 0.4869], ["C", 0.3333, 0.5, 0.4869], ["C", 0.5, 0.8333, 0.4869], ["C", 0.5, 0.3333, 0.4869], ["C", 0.6667, 0.6667, 0.4869], ["C", 0.8333, 0.0, 0.4869], ["C", 0.6667, 0.1667, 0.4869], ["C", 0.8333, 0.5, 0.4869], ["C", 0.0, 0.8333, 0.4869], ["C", 0.0, 0.3333, 0.4869], ["Si", 0.1667, 0.6667, 0.4446], ["Si", 0.3333, 0.0, 0.4446], ["Si", 0.1667, 0.1667, 0.4446], ["Si", 0.3333, 0.5, 0.4446], ["Si", 0.5, 0.8333, 0.4446], ["Si", 0.5, 0.3333, 0.4446], ["Si", 0.6667, 0.6667, 0.4446], ["Si", 0.8333, 0.0, 0.4446], ["Si", 0.6667, 0.1667, 0.4446], ["Si", 0.8333, 0.5, 0.4446], ["Si", 0.0, 0.8333, 0.4446], ["Si", 0.0, 0.3333, 0.4446], ["C", 1.0, 0.5, 0.4306], ["C", 0.1667, 0.8333, 0.4306], ["C", 0.0, 0.0, 0.4306], ["C", 0.1667, 0.3333, 0.4306], ["C", 0.3333, 0.6667, 0.4306], ["C", 0.3333, 0.1667, 0.4306], ["C", 0.5, 0.5, 0.4306], ["C", 0.6667, 0.8333, 0.4306], ["C", 0.5, 1.0, 0.4306], ["C", 0.6667, 0.3333, 0.4306], ["C", 0.8333, 0.6667, 0.4306], ["C", 0.8333, 0.1667, 0.4306], ["Si", 1.0, 0.5, 0.3882], ["Si", 0.1667, 0.8333, 0.3882], ["Si", 0.0, 0.0, 0.3882], ["Si", 0.1667, 0.3333, 0.3882], ["Si", 0.3333, 0.6667, 0.3882], ["Si", 0.3333, 0.1667, 0.3882], ["Si", 0.5, 0.5, 0.3882], ["Si", 0.6667, 0.8333, 0.3882], ["Si", 0.5, 1.0, 0.3882], ["Si", 0.6667, 0.3333, 0.3882], ["Si", 0.8333, 0.6667, 0.3882], ["Si", 0.8333, 0.1667, 0.3882], ["C", 0.1667, 0.6667, 0.3741], ["C", 0.3333, 0.0, 0.3741], ["C", 0.1667, 0.1667, 0.3741], ["C", 0.3333, 0.5, 0.3741], ["C", 0.5, 0.8333, 0.3741], ["C", 0.5, 0.3333, 0.3741], ["C", 0.6667, 0.6667, 0.3741], ["C", 0.8333, 0.0, 0.3741], ["C", 0.6667, 0.1667, 0.3741], ["C", 0.8333, 0.5, 0.3741], ["C", 0.0, 0.8333, 0.3741], ["C", 0.0, 0.3333, 0.3741], ["H", 0.1667, 0.6667, 0.3501], ["H", 0.3333, 0.0, 0.3501], ["H", 0.1667, 0.1667, 0.3501], ["H", 0.3333, 0.5, 0.3501], ["H", 0.5, 0.8333, 0.3501], ["H", 0.5, 0.3333, 0.3501], ["H", 0.6667, 0.6667, 0.3501], ["H", 0.8333, 0.0, 0.3501], ["H", 0.6667, 0.1667, 0.3501], ["H", 0.8333, 0.5, 0.3501], ["H", 0.0, 0.8333, 0.3501], ["H", 0.0, 0.3333, 0.3501], ["Si", 0.0027, 0.5031, 0.9999], ["Si", 0.1662, 0.8334, 0.9989], ["Si", 0.0062, 0.0084, 0.9977], ["Si", 0.1676, 0.3328, 0.0022], ["Si", 0.3316, 0.663, 0.0012], ["Si", 0.3331, 0.1696, 0.9999], ["Si", 0.505, 0.5005, 1.0], ["Si", 0.6644, 0.8313, 0.0006], ["Si", 0.5013, 0.9967, 0.9981], ["Si", 0.6642, 0.3275, 0.0014], ["Si", 0.8321, 0.668, 0.9991], ["Si", 0.8327, 0.1696, 0.9997], ["C", 0.1683, 0.6687, 0.0148], ["C", 0.3353, 0.0016, 0.0121], ["C", 0.1675, 0.167, 0.0153], ["C", 0.3373, 0.4999, 0.0145], ["C", 0.4977, 0.8311, 0.014], ["C", 0.5006, 0.3334, 0.0142], ["C", 0.6685, 0.6673, 0.0143], ["C", 0.8348, 0.0014, 0.012], ["C", 0.6654, 0.163, 0.0152], ["C", 0.8328, 0.5009, 0.0128], ["C", 0.9987, 0.8362, 0.0123], ["C", 0.9998, 0.3344, 0.0144], ["Si", 0.1671, 0.6673, 0.0564], ["Si", 0.3341, 0.0002, 0.0554], ["Si", 0.1664, 0.1662, 0.0568], ["Si", 0.3345, 0.5, 0.0566], ["Si", 0.499, 0.8332, 0.0563], ["Si", 0.4996, 0.3331, 0.0564], ["Si", 0.6672, 0.6666, 0.0565], ["Si", 0.8341, 0.0004, 0.0555], ["Si", 0.6659, 0.1653, 0.0566], ["Si", 0.8335, 0.5004, 0.0559], ["Si", 0.9993, 0.8341, 0.0555], ["Si", 0.9995, 0.3334, 0.0564], ["C", 0.1667, 0.5, 0.0704], ["C", 0.3333, 0.8333, 0.0704], ["C", 0.1667, 1.0, 0.0704], ["C", 0.3333, 0.3333, 0.0704], ["C", 0.5, 0.6667, 0.0704], ["C", 0.5, 0.1667, 0.0704], ["C", 0.6667, 0.5, 0.0704], ["C", 0.8333, 0.8333, 0.0704], ["C", 0.6667, 1.0, 0.0704], ["C", 0.8333, 0.3333, 0.0704], ["C", 0.0, 0.6667, 0.0704], ["C", 0.0, 0.1667, 0.0704], ["Si", 0.1667, 0.5, 0.1128], ["Si", 0.3333, 0.8333, 0.1128], ["Si", 0.1667, 1.0, 0.1128], ["Si", 0.3333, 0.3333, 0.1128], ["Si", 0.5, 0.6667, 0.1128], ["Si", 0.5, 0.1667, 0.1128], ["Si", 0.6667, 0.5, 0.1128], ["Si", 0.8333, 0.8333, 0.1128], ["Si", 0.6667, 1.0, 0.1128], ["Si", 0.8333, 0.3333, 0.1128], ["Si", 0.0, 0.6667, 0.1128], ["Si", 0.0, 0.1667, 0.1128], ["C", 0.1667, 0.6667, 0.1269], ["C", 0.3333, 0.0, 0.1269], ["C", 0.1667, 0.1667, 0.1269], ["C", 0.3333, 0.5, 0.1269], ["C", 0.5, 0.8333, 0.1269], ["C", 0.5, 0.3333, 0.1269], ["C", 0.6667, 0.6667, 0.1269], ["C", 0.8333, 0.0, 0.1269], ["C", 0.6667, 0.1667, 0.1269], ["C", 0.8333, 0.5, 0.1269], ["C", 0.0, 0.8333, 0.1269], ["C", 0.0, 0.3333, 0.1269], ["Si", 0.1667, 0.6667, 0.1692], ["Si", 0.3333, 0.0, 0.1692], ["Si", 0.1667, 0.1667, 0.1692], ["Si", 0.3333, 0.5, 0.1692], ["Si", 0.5, 0.8333, 0.1692], ["Si", 0.5, 0.3333, 0.1692], ["Si", 0.6667, 0.6667, 0.1692], ["Si", 0.8333, 0.0, 0.1692], ["Si", 0.6667, 0.1667, 0.1692], ["Si", 0.8333, 0.5, 0.1692], ["Si", 0.0, 0.8333, 0.1692], ["Si", 0.0, 0.3333, 0.1692], ["C", 1.0, 0.5, 0.1832], ["C", 0.1667, 0.8333, 0.1832], ["C", 0.0, 0.0, 0.1832], ["C", 0.1667, 0.3333, 0.1832], ["C", 0.3333, 0.6667, 0.1832], ["C", 0.3333, 0.1667, 0.1832], ["C", 0.5, 0.5, 0.1832], ["C", 0.6667, 0.8333, 0.1832], ["C", 0.5, 1.0, 0.1832], ["C", 0.6667, 0.3333, 0.1832], ["C", 0.8333, 0.6667, 0.1832], ["C", 0.8333, 0.1667, 0.1832], ["Si", 1.0, 0.5, 0.2256], ["Si", 0.1667, 0.8333, 0.2256], ["Si", 0.0, 0.0, 0.2256], ["Si", 0.1667, 0.3333, 0.2256], ["Si", 0.3333, 0.6667, 0.2256], ["Si", 0.3333, 0.1667, 0.2256], ["Si", 0.5, 0.5, 0.2256], ["Si", 0.6667, 0.8333, 0.2256], ["Si", 0.5, 1.0, 0.2256], ["Si", 0.6667, 0.3333, 0.2256], ["Si", 0.8333, 0.6667, 0.2256], ["Si", 0.8333, 0.1667, 0.2256], ["C", 0.1667, 0.6667, 0.2397], ["C", 0.3333, 0.0, 0.2397], ["C", 0.1667, 0.1667, 0.2397], ["C", 0.3333, 0.5, 0.2397], ["C", 0.5, 0.8333, 0.2397], ["C", 0.5, 0.3333, 0.2397], ["C", 0.6667, 0.6667, 0.2397], ["C", 0.8333, 0.0, 0.2397], ["C", 0.6667, 0.1667, 0.2397], ["C", 0.8333, 0.5, 0.2397], ["C", 0.0, 0.8333, 0.2397], ["C", 0.0, 0.3333, 0.2397], ["H", 0.1667, 0.6667, 0.2637], ["H", 0.3333, 0.0, 0.2637], ["H", 0.1667, 0.1667, 0.2637], ["H", 0.3333, 0.5, 0.2637], ["H", 0.5, 0.8333, 0.2637], ["H", 0.5, 0.3333, 0.2637], ["H", 0.6667, 0.6667, 0.2637], ["H", 0.8333, 0.0, 0.2637], ["H", 0.6667, 0.1667, 0.2637], ["H", 0.8333, 0.5, 0.2637], ["H", 0.0, 0.8333, 0.2637], ["H", 0.0, 0.3333, 0.2637], ["O", 0.8901, 0.4527, 0.892], ["Si", 0.5895, 0.4442, 0.6745], ["N", 0.6455, 0.6599, 0.7831], ["Si", 0.2151, 0.0931, 0.8318], ["N", 0.3856, 0.6772, 0.8036], ["O", 0.8616, 0.1216, 0.7683], ["O", 0.2735, 0.8085, 0.8454], ["N", 0.5014, 0.8928, 0.7475], ["O", 0.9937, 0.471, 0.6514], ["O", 0.3812, 0.7224, 0.904], ["N", 0.3351, 0.9333, 0.7016], ["N", 0.1268, 0.9445, 0.8568], ["O", 0.0633, 0.1083, 0.7397], ["O", 0.3937, 0.3422, 0.7679], ["Si", 0.0203, 0.5903, 0.8753], ["O", 0.8472, 0.0529, 0.8502], ["O", 0.8624, 0.8029, 0.8251], ["Si", 0.4648, 0.33, 0.735], ["N", 0.6689, 0.839, 0.6514], ["Si", 0.4971, 0.8447, 0.7845], ["O", 0.6277, 0.678, 0.9159], ["O", 0.0019, 0.5359, 0.7388], ["O", 0.5581, 0.5255, 0.841], ["O", 0.8534, 0.818, 0.8833], ["O", 0.1454, 0.5524, 0.8642], ["Si", 0.8213, 0.7418, 0.7915], ["Si", 0.7154, 0.3694, 0.8964], ["O", 0.4362, 0.1601, 0.749], ["N", 0.3426, 0.2478, 0.8527], ["Ti", 0.8013, 0.7191, 0.7299], ["O", 0.8227, 0.146, 0.6496], ["O", 0.817, 0.1802, 0.9632], ["Si", 0.5788, 0.6827, 0.6734], ["O", 0.5306, 0.5063, 0.9631], ["O", 0.0828, 0.3823, 0.7641], ["N", 0.5076, 0.5205, 0.6529], ["Ti", 0.5196, 0.8235, 0.9376], ["O", 0.6846, 0.4742, 0.9177], ["N", 0.2952, 0.0771, 0.802], ["Si", 0.721, 0.4297, 0.7784], ["O", 0.6248, 0.7977, 0.857], ["O", 0.2317, 0.5926, 0.715], ["O", 0.1533, 0.8134, 0.7522], ["O", 0.2216, 0.22, 0.9123], ["O", 0.6305, 0.3419, 0.8652], ["O", 0.3236, 0.3402, 0.7182], ["Ti", 0.5538, 0.6657, 0.8163], ["Si", 0.6164, 0.8922, 0.7216], ["Si", 0.9487, 0.807, 0.8552], ["O", 0.3721, 0.9906, 0.8912], ["N", 0.1491, 0.8645, 0.6544], ["Si", 0.2566, 0.2989, 0.879], ["O", 0.8128, 0.3413, 0.7778], ["O", 0.5242, 0.3237, 0.6998], ["O", 0.9237, 0.8835, 0.7704], ["O", 0.1523, 0.3166, 0.6492], ["O", 0.3196, 0.6393, 0.9636], ["O", 0.3443, 0.4756, 0.8814], ["Si", 0.5275, 0.3618, 0.8407], ["O", 0.182, 0.091, 0.6927], ["Si", 0.0387, 0.6551, 0.766], ["N", 0.1454, 0.8211, 0.9613], ["Si", 0.9995, 0.1836, 0.8383], ["Si", 0.9022, 0.0081, 0.7531], ["N", 0.1713, 0.3384, 0.9635], ["Ti", 0.5608, 0.0334, 0.8899], ["O", 0.3187, 0.1866, 0.9637], ["N", 0.8663, 0.6189, 0.776], ["N", 0.1079, 0.7374, 0.8985], ["O", 0.6823, 0.0363, 0.6988], ["O", 0.6517, 0.2987, 0.9653], ["N", 0.5805, 0.3318, 0.8047], ["Si", 0.2659, 0.5681, 0.8898], ["Si", 0.2714, 0.7416, 0.8127], ["N", 0.0252, 0.5143, 0.9617], ["Si", 0.1629, 0.4863, 0.951], ["Si", 0.1844, 0.1961, 0.9477], ["Si", 0.6832, 0.9578, 0.8383], ["O", 0.8537, 0.6817, 0.6486], ["N", 0.5067, 0.7514, 0.6979], ["Si", 0.6686, 0.1693, 0.9489], ["O", 0.5347, 0.0006, 0.649], ["N", 0.0613, 0.3119, 0.7059], ["Si", 0.0974, 0.4563, 0.7316], ["O", 0.8196, 0.6597, 0.9599], ["O", 0.0829, 0.119, 0.8198], ["Ti", 0.3454, 0.9488, 0.7472], ["N", 0.9399, 0.7872, 0.7036], ["O", 0.3608, 0.1439, 0.6512], ["N", 0.7655, 0.8855, 0.7306], ["N", 0.6549, 0.9297, 0.9076], ["Si", 0.9769, 0.8257, 0.667], ["O", 0.9437, 0.6493, 0.8517], ["O", 0.3219, 0.6821, 0.6513], ["Si", 0.6982, 0.809, 0.8907], ["Si", 0.1619, 0.211, 0.7132], ["Ti", 0.0273, 0.6814, 0.9393], ["Si", 0.2259, 0.8757, 0.8742], ["Si", 0.4164, 0.2217, 0.7856], ["O", 0.6668, 0.3821, 0.6513], ["Si", 0.2693, 0.0154, 0.6771], ["O", 0.658, 0.6071, 0.6951], ["O", 0.1533, 0.4738, 0.9159], ["O", 0.6006, 0.0405, 0.8511], ["Ti", 0.0047, 0.3182, 0.6676], ["O", 0.9648, 0.2864, 0.8172], ["O", 0.6441, 0.4317, 0.7463], ["Si", 0.9282, 0.2845, 0.782], ["O", 0.6419, 0.8068, 0.9647], ["O", 0.0959, 0.2598, 0.8674], ["N", 0.6679, 0.2069, 0.9121], ["O", 0.1133, 0.6434, 0.7971], ["Si", 0.6624, 0.5808, 0.9393], ["N", 0.5287, 0.9957, 0.9589], ["O", 0.9704, 0.9648, 0.6503], ["N", 0.6506, 0.9056, 0.8034], ["Si", 0.6717, 0.9962, 0.6642], ["O", 0.0381, 0.0479, 0.9612], ["O", 0.3694, 0.8903, 0.7911], ["Ti", 0.3292, 0.7483, 0.6905]]}, "definitions": "The barrier for holes is the channel's valence edge less the insulator's, and that for electrons is the insulator's conduction edge less the channel's. By our own rule, the glass's valence edge passes over one filled level for every 20 anions, which in oxides usually puts it 0.2 to 0.7 eV under the highest, and with nitrogen can put it further. Its conduction edge passes over up to as many empty levels that are spread over fewer than ten atoms.", "run_times": ["r²SCAN and HSE06 on the channel's crystal (8 atoms): 8 s on 16 vCPUs (Intel Xeon).", "melt, quench and vibrations of the glass with PET-MAD, 6 runs (123 atoms): 1,747 to 1,955 s each on 4 vCPUs (AMD EPYC).", "r²SCAN relaxation of the glass in the DFT code, 6 runs (123 atoms): 165 to 798 s each on 16 vCPUs (Intel Xeon).", "levels of the glass in the DFT code, once with HSE06 and twice with dielectric-dependent PBE0, 6 runs (123 atoms): 426 to 1,666 s each on 16 vCPUs (Intel Xeon).", "melt and quench of the insulator on the channel with PET-MAD, 10 runs (288 atoms): 859 to 1,303 s each on 16 vCPUs (AMD EPYC, Intel Xeon).", "r²SCAN relaxation of the stack in the DFT code, 10 runs (384 atoms): 230 to 464 s each on 16 vCPUs (Intel Xeon)."]}